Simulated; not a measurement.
{"series": "Core levels after adsorption of ZrCl4 on bare silicides and aluminides", "what_changes": "the compound", "about": "These values are gathered from the members' own records, and the series may have further members that aren't given here. A pair of members is compared in the methods that have both. The methods disagree on it if two put it in opposite orders, each by more than any stated margin, and it's otherwise too close to tell if one is within that margin. Signs are counted likewise. A percentage is null where the mean size is within the margin. Agreement between methods doesn't show that they're right.", "quantities": [{"quantity": "Zr 3d5/2 binding energy from the Fermi level, in eV", "methods_and_checks": ["Plane-wave PAW DFT in VASP 6.6.1, as the difference of total energies with and without a core hole, corrected on a surface for the hole's periodic images. Each functional takes the same structure, which r²SCAN+rVV10 in our DFT code relaxed, mostly from a learned potential's proposal. Each element's binding energies are tied to one measured line, so the functionals' agreement on their size shows little, and it's their changes between members that test them. The runs have a frozen core, and on our test molecules r²SCAN's 2p shifts of Al, Si, P and S were on average 6 to 7% larger than all-electron PySCF's, by up to 0.6 eV, and some metals' were off by as large a share or more. A small shift whose initial- and final-state parts nearly cancel can be off by a larger one. A member with unlike atoms of an element gives the sort that its note names. Unless the quantity names an element, that atom can be of another element from one member to the next, as the one that binds comes first. Outside metals each face has its own zero, its vacuum level, so a change of binding energy between faces includes that of their potentials, and spectra wouldn't show it as it stands. Members can differ in their site and coverage, and their own records have the known errors."], "members": [{"member": "bare C54-TiSi₂(001)", "note": "3d5/2 of Zr in ZrCl4, bonded to 4 Cl, and to 2 Si and 2 Ti of the surface; its own record has a doubt; its sort is unchecked against measurements", "r²SCAN": 179.73, "RPBE": 179.66, "PBEsol": 179.62}, {"member": "bare CoSi₂(111), ending in a Si–Co–Si trilayer", "note": "3d5/2 of Zr in ZrCl4, bonded to 4 Cl, and to Co and 2 Si of the surface; its sort is unchecked against measurements", "r²SCAN": 180.74, "RPBE": 180.58, "PBEsol": 180.5}, {"member": "bare NiSi(010), in the setting Pnma, whose b is the shortest axis", "note": "3d5/2 of Zr in ZrCl4, bonded to 4 Cl, and to 2 Si and 3 Ni of the surface; its sort is unchecked against measurements", "r²SCAN": 180.76, "RPBE": 180.58, "PBEsol": 180.54}, {"member": "bare NiAl(110)", "note": "3d5/2 of Zr in ZrCl4, bonded to 4 Cl, and to Ni of the surface; its sort is unchecked against measurements", "r²SCAN": 180.64, "RPBE": 180.47, "PBEsol": 180.41}, {"member": "bare RuAl(110)", "note": "3d5/2 of Zr in ZrCl4, bonded to 4 Cl, and to Ru of the surface; its sort is unchecked against measurements", "r²SCAN": 180.2, "RPBE": 180.1, "PBEsol": 180.04}], "agreement": {"margin": 0.1, "all methods": {"on_each_member's_sign": {"agree": 5, "disagree": 0}, "on_each_pair's_order": {"agree": 8, "disagree": 0, "too_close_to_tell": 2}}, "RPBE against r²SCAN": {"on_each_member's_sign": {"agree": 5, "disagree": 0}, "on_each_pair's_order": {"agree": 8, "disagree": 0, "too_close_to_tell": 2}, "mean_difference": -0.136, "mean_absolute_difference_as_percent_of_the_mean_size": 0.1, "mean_absolute_difference_in_changes_between_members_as_percent_of_their_mean_size": 11.2}, "PBEsol against r²SCAN": {"on_each_member's_sign": {"agree": 5, "disagree": 0}, "on_each_pair's_order": {"agree": 8, "disagree": 0, "too_close_to_tell": 2}, "mean_difference": -0.192, "mean_absolute_difference_as_percent_of_the_mean_size": 0.1, "mean_absolute_difference_in_changes_between_members_as_percent_of_their_mean_size": 12.7}}}, {"quantity": "shift from free ZrCl4's Zr bonded to 4 Cl, in eV", "methods_and_checks": ["Plane-wave PAW DFT in VASP 6.6.1, as the difference of total energies with and without a core hole, corrected on a surface for the hole's periodic images. Each functional takes the same structure, which r²SCAN+rVV10 in our DFT code relaxed, mostly from a learned potential's proposal. Each element's binding energies are tied to one measured line, so the functionals' agreement on their size shows little, and it's their changes between members that test them. The runs have a frozen core, and on our test molecules r²SCAN's 2p shifts of Al, Si, P and S were on average 6 to 7% larger than all-electron PySCF's, by up to 0.6 eV, and some metals' were off by as large a share or more. A small shift whose initial- and final-state parts nearly cancel can be off by a larger one. A member with unlike atoms of an element gives the sort that its note names. Unless the quantity names an element, that atom can be of another element from one member to the next, as the one that binds comes first. Outside metals each face has its own zero, its vacuum level, so a change of binding energy between faces includes that of their potentials, and spectra wouldn't show it as it stands. Members can differ in their site and coverage, and their own records have the known errors."], "members": [{"member": "bare C54-TiSi₂(001)", "note": "3d5/2 of Zr in ZrCl4, bonded to 4 Cl, and to 2 Si and 2 Ti of the surface; counted from free ZrCl4's Zr bonded to 4 Cl; its own record has a doubt; its sort is unchecked against measurements", "r²SCAN": -5.86, "RPBE": -5.67, "PBEsol": -5.49}, {"member": "bare CoSi₂(111), ending in a Si–Co–Si trilayer", "note": "3d5/2 of Zr in ZrCl4, bonded to 4 Cl, and to Co and 2 Si of the surface; counted from free ZrCl4's Zr bonded to 4 Cl; its sort is unchecked against measurements", "r²SCAN": -3.32, "RPBE": -3.36, "PBEsol": -3.25}, {"member": "bare NiSi(010), in the setting Pnma, whose b is the shortest axis", "note": "3d5/2 of Zr in ZrCl4, bonded to 4 Cl, and to 2 Si and 3 Ni of the surface; counted from free ZrCl4's Zr bonded to 4 Cl; its sort is unchecked against measurements", "r²SCAN": -3.87, "RPBE": -3.87, "PBEsol": -3.69}, {"member": "bare NiAl(110)", "note": "3d5/2 of Zr in ZrCl4, bonded to 4 Cl, and to Ni of the surface; counted from free ZrCl4's Zr bonded to 4 Cl; its sort is unchecked against measurements", "r²SCAN": -3.89, "RPBE": -3.91, "PBEsol": -3.74}, {"member": "bare RuAl(110)", "note": "3d5/2 of Zr in ZrCl4, bonded to 4 Cl, and to Ru of the surface; counted from free ZrCl4's Zr bonded to 4 Cl; its sort is unchecked against measurements", "r²SCAN": -4.4, "RPBE": -4.32, "PBEsol": -4.12}], "agreement": {"margin": 0.1, "all methods": {"on_each_member's_sign": {"agree": 5, "disagree": 0}, "on_each_pair's_order": {"agree": 9, "disagree": 0, "too_close_to_tell": 1}}, "RPBE against r²SCAN": {"on_each_member's_sign": {"agree": 5, "disagree": 0}, "on_each_pair's_order": {"agree": 9, "disagree": 0, "too_close_to_tell": 1}, "mean_difference": 0.042, "mean_absolute_difference_as_percent_of_the_mean_size": 1.5, "mean_absolute_difference_in_changes_between_members_as_percent_of_their_mean_size": 10.0}, "PBEsol against r²SCAN": {"on_each_member's_sign": {"agree": 5, "disagree": 0}, "on_each_pair's_order": {"agree": 9, "disagree": 0, "too_close_to_tell": 1}, "mean_difference": 0.21, "mean_absolute_difference_as_percent_of_the_mean_size": 4.9, "mean_absolute_difference_in_changes_between_members_as_percent_of_their_mean_size": 13.0}}}, {"quantity": "Cl 2p3/2 binding energy from the Fermi level, in eV", "methods_and_checks": ["Plane-wave PAW DFT in VASP 6.6.1, as the difference of total energies with and without a core hole, corrected on a surface for the hole's periodic images. Each functional takes the same structure, which r²SCAN+rVV10 in our DFT code relaxed, mostly from a learned potential's proposal. Each element's binding energies are tied to one measured line, so the functionals' agreement on their size shows little, and it's their changes between members that test them. The runs have a frozen core, and on our test molecules r²SCAN's 2p shifts of Al, Si, P and S were on average 6 to 7% larger than all-electron PySCF's, by up to 0.6 eV, and some metals' were off by as large a share or more. A small shift whose initial- and final-state parts nearly cancel can be off by a larger one. A member with unlike atoms of an element gives the sort that its note names. Unless the quantity names an element, that atom can be of another element from one member to the next, as the one that binds comes first. Outside metals each face has its own zero, its vacuum level, so a change of binding energy between faces includes that of their potentials, and spectra wouldn't show it as it stands. Members can differ in their site and coverage, and their own records have the known errors."], "members": [{"member": "bare C54-TiSi₂(001)", "note": "2p3/2 of Cl in ZrCl4, bonded to Zr, and to Ti of the surface; the mean of 2 at 198.65 and 2 at 199.20 in r²SCAN; its own record has a doubt; its sort is unchecked against measurements", "r²SCAN": 198.93, "RPBE": 198.91, "PBEsol": 198.97}, {"member": "bare CoSi₂(111), ending in a Si–Co–Si trilayer", "note": "2p3/2 of Cl in ZrCl4, bonded to Zr, and to Si of the surface; its sort is unchecked against measurements", "r²SCAN": 198.76, "RPBE": 198.77, "PBEsol": 198.82}, {"member": "bare NiSi(010), in the setting Pnma, whose b is the shortest axis", "note": "2p3/2 of Cl in ZrCl4, bonded to Zr, and to 2 Ni of the surface; its sort is unchecked against measurements", "r²SCAN": 199.2, "RPBE": 199.23, "PBEsol": 199.28}, {"member": "bare NiAl(110)", "note": "2p3/2 of Cl in ZrCl4, bonded to Zr, and to Al of the surface; its sort is unchecked against measurements", "r²SCAN": 198.75, "RPBE": 198.75, "PBEsol": 198.79}, {"member": "bare RuAl(110)", "note": "2p3/2 of Cl in ZrCl4, bonded to Zr, and to Ru of the surface; its sort is unchecked against measurements", "r²SCAN": 198.5, "RPBE": 198.55, "PBEsol": 198.6}], "agreement": {"margin": 0.1, "all methods": {"on_each_member's_sign": {"agree": 5, "disagree": 0}, "on_each_pair's_order": {"agree": 9, "disagree": 0, "too_close_to_tell": 1}}, "RPBE against r²SCAN": {"on_each_member's_sign": {"agree": 5, "disagree": 0}, "on_each_pair's_order": {"agree": 9, "disagree": 0, "too_close_to_tell": 1}, "mean_difference": 0.014, "mean_absolute_difference_as_percent_of_the_mean_size": 0.0, "mean_absolute_difference_in_changes_between_members_as_percent_of_their_mean_size": 10.8}, "PBEsol against r²SCAN": {"on_each_member's_sign": {"agree": 5, "disagree": 0}, "on_each_pair's_order": {"agree": 9, "disagree": 0, "too_close_to_tell": 1}, "mean_difference": 0.064, "mean_absolute_difference_as_percent_of_the_mean_size": 0.0, "mean_absolute_difference_in_changes_between_members_as_percent_of_their_mean_size": 10.1}}}, {"quantity": "shift from free ZrCl4's Cl bonded to Zr, in eV", "methods_and_checks": ["Plane-wave PAW DFT in VASP 6.6.1, as the difference of total energies with and without a core hole, corrected on a surface for the hole's periodic images. Each functional takes the same structure, which r²SCAN+rVV10 in our DFT code relaxed, mostly from a learned potential's proposal. Each element's binding energies are tied to one measured line, so the functionals' agreement on their size shows little, and it's their changes between members that test them. The runs have a frozen core, and on our test molecules r²SCAN's 2p shifts of Al, Si, P and S were on average 6 to 7% larger than all-electron PySCF's, by up to 0.6 eV, and some metals' were off by as large a share or more. A small shift whose initial- and final-state parts nearly cancel can be off by a larger one. A member with unlike atoms of an element gives the sort that its note names. Unless the quantity names an element, that atom can be of another element from one member to the next, as the one that binds comes first. Outside metals each face has its own zero, its vacuum level, so a change of binding energy between faces includes that of their potentials, and spectra wouldn't show it as it stands. Members can differ in their site and coverage, and their own records have the known errors."], "members": [{"member": "bare C54-TiSi₂(001)", "note": "2p3/2 of Cl in ZrCl4, bonded to Zr, and to Ti of the surface; the mean of 2 at -3.59 and 2 at -3.03 in r²SCAN; counted from free ZrCl4's Cl bonded to Zr; its own record has a doubt; its sort is unchecked against measurements", "r²SCAN": -3.31, "RPBE": -3.32, "PBEsol": -3.2}, {"member": "bare CoSi₂(111), ending in a Si–Co–Si trilayer", "note": "2p3/2 of Cl in ZrCl4, bonded to Zr, and to Si of the surface; counted from free ZrCl4's Cl bonded to Zr; its sort is unchecked against measurements", "r²SCAN": -1.94, "RPBE": -2.06, "PBEsol": -1.99}, {"member": "bare NiSi(010), in the setting Pnma, whose b is the shortest axis", "note": "2p3/2 of Cl in ZrCl4, bonded to Zr, and to 2 Ni of the surface; counted from free ZrCl4's Cl bonded to Zr; its sort is unchecked against measurements", "r²SCAN": -2.08, "RPBE": -2.13, "PBEsol": -1.99}, {"member": "bare NiAl(110)", "note": "2p3/2 of Cl in ZrCl4, bonded to Zr, and to Al of the surface; counted from free ZrCl4's Cl bonded to Zr; its sort is unchecked against measurements", "r²SCAN": -2.43, "RPBE": -2.53, "PBEsol": -2.41}, {"member": "bare RuAl(110)", "note": "2p3/2 of Cl in ZrCl4, bonded to Zr, and to Ru of the surface; counted from free ZrCl4's Cl bonded to Zr; its sort is unchecked against measurements", "r²SCAN": -2.75, "RPBE": -2.76, "PBEsol": -2.61}], "agreement": {"margin": 0.1, "all methods": {"on_each_member's_sign": {"agree": 5, "disagree": 0}, "on_each_pair's_order": {"agree": 9, "disagree": 0, "too_close_to_tell": 1}}, "RPBE against r²SCAN": {"on_each_member's_sign": {"agree": 5, "disagree": 0}, "on_each_pair's_order": {"agree": 9, "disagree": 0, "too_close_to_tell": 1}, "mean_difference": -0.058, "mean_absolute_difference_as_percent_of_the_mean_size": 2.3, "mean_absolute_difference_in_changes_between_members_as_percent_of_their_mean_size": 9.1}, "PBEsol against r²SCAN": {"on_each_member's_sign": {"agree": 5, "disagree": 0}, "on_each_pair's_order": {"agree": 9, "disagree": 0, "too_close_to_tell": 1}, "mean_difference": 0.062, "mean_absolute_difference_as_percent_of_the_mean_size": 3.3, "mean_absolute_difference_in_changes_between_members_as_percent_of_their_mean_size": 13.8}}}, {"quantity": "shift from the substrate's own line, of a surface atom that the species has changed, in eV", "methods_and_checks": ["Plane-wave PAW DFT in VASP 6.6.1, as the difference of total energies with and without a core hole, corrected on a surface for the hole's periodic images. Each functional takes the same structure, which r²SCAN+rVV10 in our DFT code relaxed, mostly from a learned potential's proposal. Each element's binding energies are tied to one measured line, so the functionals' agreement on their size shows little, and it's their changes between members that test them. The runs have a frozen core, and on our test molecules r²SCAN's 2p shifts of Al, Si, P and S were on average 6 to 7% larger than all-electron PySCF's, by up to 0.6 eV, and some metals' were off by as large a share or more. A small shift whose initial- and final-state parts nearly cancel can be off by a larger one. A member with unlike atoms of an element gives the sort that its note names. Unless the quantity names an element, that atom can be of another element from one member to the next, as the one that binds comes first. Outside metals each face has its own zero, its vacuum level, so a change of binding energy between faces includes that of their potentials, and spectra wouldn't show it as it stands. Members can differ in their site and coverage, and their own records have the known errors."], "members": [{"member": "bare C54-TiSi₂(001)", "note": "2p3/2 of surface Ti bonded to 8 Si, and to Cl and Zr of the species; its own record has a doubt; its sort is unchecked against measurements", "r²SCAN": 0.61, "RPBE": 0.56, "PBEsol": 0.56}, {"member": "bare CoSi₂(111), ending in a Si–Co–Si trilayer", "note": "2p3/2 of surface Si bonded to 3 Co and 2 Si, and to Cl and Zr of the species; its sort is unchecked against measurements", "r²SCAN": 0.05, "RPBE": 0.03, "PBEsol": 0.04}, {"member": "bare NiSi(010), in the setting Pnma, whose b is the shortest axis", "note": "2p3/2 of surface Ni bonded to 4 Si, and to Cl and Zr of the species; its sort is unchecked against measurements", "r²SCAN": -1.0, "RPBE": -0.95, "PBEsol": -0.92}, {"member": "bare NiAl(110)", "note": "2p3/2 of surface Ni bonded to 6 Al and 4 Ni, and to Zr of the species; its sort is unchecked against measurements", "r²SCAN": 0.66, "RPBE": 0.58, "PBEsol": 0.56}, {"member": "bare RuAl(110)", "note": "3d5/2 of surface Ru bonded to 6 Al and 4 Ru, and to Zr of the species; its sort is unchecked against measurements", "r²SCAN": 0.27, "RPBE": 0.27, "PBEsol": 0.24}], "agreement": {"margin": 0.1, "all methods": {"on_each_member's_sign": {"agree": 4, "disagree": 0, "too_close_to_tell": 1}, "on_each_pair's_order": {"agree": 9, "disagree": 0, "too_close_to_tell": 1}}, "RPBE against r²SCAN": {"on_each_member's_sign": {"agree": 4, "disagree": 0, "too_close_to_tell": 1}, "on_each_pair's_order": {"agree": 9, "disagree": 0, "too_close_to_tell": 1}, "mean_difference": -0.02, "mean_absolute_difference_as_percent_of_the_mean_size": 7.7, "mean_absolute_difference_in_changes_between_members_as_percent_of_their_mean_size": 8.0}, "PBEsol against r²SCAN": {"on_each_member's_sign": {"agree": 4, "disagree": 0, "too_close_to_tell": 1}, "on_each_pair's_order": {"agree": 9, "disagree": 0, "too_close_to_tell": 1}, "mean_difference": -0.022, "mean_absolute_difference_as_percent_of_the_mean_size": 10.4, "mean_absolute_difference_in_changes_between_members_as_percent_of_their_mean_size": 10.3}}}]}